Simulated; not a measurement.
{"series": "decomposition of an adsorbed fragment, as the crystal changes (reaction: SiH₂Cl* → SiHCl* + H*; face: (001)-2×1; cover of the other sites: none; site: neighbouring atoms of two dimers in one row; other atom's group: Cl)", "what_changes": "the crystal", "about": "These values are gathered from the members' own records, and the series may have further members that aren't given here. A pair of members is compared in the methods that have both. The methods disagree on it if two put it in opposite orders, each by more than any stated margin, and it's otherwise too close to tell if one is within that margin. Signs are counted likewise. A percentage is null where the mean size is within the margin. Agreement between methods doesn't show that they're right.", "quantities": [{"quantity": "the barrier from the lowest earlier minimum on the surface to the saddle, in eV", "methods_and_checks": ["Plane-wave PAW DFT on slabs in the DFT code, with no zero-point terms. A learned potential proposed the structures, r²SCAN+rVV10 converged them, and any other method is a single point on those. This sort of step missed our check against measurements. Against a barrier that we estimated from the measured lifetime of SiH₃ on Si(001) and an assumed prefactor, with zero-point terms added and the lowest of our mechanisms, r²SCAN+rVV10 was 0.34 eV too low (36% of its size). On the same structures the error was 0.34 eV (37%) in HSE06-D3(BJ), 0.53 eV (56%) in rev-vdW-DF2, 0.40 eV (43%) in RPBE. RPBE has no dispersion term, so can put a state that dispersion binds, as it does a large adsorbed molecule, far too high. The methods' agreement is therefore also counted without it."], "members": [{"member": "Ge, at neighbouring atoms of two dimers in one row (Ge–SiH₂Cl and Ge–Cl)", "note": "Its own record lists a doubt.", "r²SCAN+rVV10": 0.72, "HSE06-D3(BJ)": 0.77, "rev-vdW-DF2": 0.76, "RPBE": 0.78}, {"member": "Si, at neighbouring atoms of two dimers in one row (Si–SiH₂Cl and Si–Cl)", "note": "Its own record lists a doubt. In one of its states a bare dimer is flat, and the methods disagree on what that costs.", "r²SCAN+rVV10": 0.67, "HSE06-D3(BJ)": 0.69, "rev-vdW-DF2": 0.47, "RPBE": 0.62}], "agreement": {"margin": 0.03, "all methods but RPBE": {"on_each_member's_sign": {"agree": 2, "disagree": 0}, "on_each_pair's_order": {"agree": 1, "disagree": 0}}, "all methods": {"on_each_member's_sign": {"agree": 2, "disagree": 0}, "on_each_pair's_order": {"agree": 1, "disagree": 0}}, "HSE06-D3(BJ) against r²SCAN+rVV10": {"on_each_member's_sign": {"agree": 2, "disagree": 0}, "on_each_pair's_order": {"agree": 1, "disagree": 0}, "mean_difference": 0.035, "mean_absolute_difference_as_percent_of_the_mean_size": 5.0, "mean_absolute_difference_in_changes_between_members_as_percent_of_their_mean_size": 60.0}, "rev-vdW-DF2 against r²SCAN+rVV10": {"on_each_member's_sign": {"agree": 2, "disagree": 0}, "on_each_pair's_order": {"agree": 1, "disagree": 0}, "mean_difference": -0.08, "mean_absolute_difference_as_percent_of_the_mean_size": 17.3, "mean_absolute_difference_in_changes_between_members_as_percent_of_their_mean_size": 480.0}, "RPBE against r²SCAN+rVV10": {"on_each_member's_sign": {"agree": 2, "disagree": 0}, "on_each_pair's_order": {"agree": 1, "disagree": 0}, "mean_difference": 0.005, "mean_absolute_difference_as_percent_of_the_mean_size": 7.9, "mean_absolute_difference_in_changes_between_members_as_percent_of_their_mean_size": 220.0}}}, {"quantity": "the largest rise on the whole way from the reactants to the products, any desorption included, in eV", "methods_and_checks": ["Plane-wave PAW DFT on slabs in the DFT code, with no zero-point terms. A learned potential proposed the structures, r²SCAN+rVV10 converged them, and any other method is a single point on those. This sort of step missed our check against measurements. Against a barrier that we estimated from the measured lifetime of SiH₃ on Si(001) and an assumed prefactor, with zero-point terms added and the lowest of our mechanisms, r²SCAN+rVV10 was 0.34 eV too low (36% of its size). On the same structures the error was 0.34 eV (37%) in HSE06-D3(BJ), 0.53 eV (56%) in rev-vdW-DF2, 0.40 eV (43%) in RPBE. RPBE has no dispersion term, so can put a state that dispersion binds, as it does a large adsorbed molecule, far too high. The methods' agreement is therefore also counted without it."], "members": [{"member": "Ge, at neighbouring atoms of two dimers in one row (Ge–SiH₂Cl and Ge–Cl)", "note": "Its own record lists a doubt.", "r²SCAN+rVV10": 0.72, "HSE06-D3(BJ)": 0.77, "rev-vdW-DF2": 0.76, "RPBE": 0.78}, {"member": "Si, at neighbouring atoms of two dimers in one row (Si–SiH₂Cl and Si–Cl)", "note": "Its own record lists a doubt. In one of its states a bare dimer is flat, and the methods disagree on what that costs.", "r²SCAN+rVV10": 0.67, "HSE06-D3(BJ)": 0.69, "rev-vdW-DF2": 0.47, "RPBE": 0.62}], "agreement": {"margin": 0.03, "all methods but RPBE": {"on_each_member's_sign": {"agree": 2, "disagree": 0}, "on_each_pair's_order": {"agree": 1, "disagree": 0}}, "all methods": {"on_each_member's_sign": {"agree": 2, "disagree": 0}, "on_each_pair's_order": {"agree": 1, "disagree": 0}}, "HSE06-D3(BJ) against r²SCAN+rVV10": {"on_each_member's_sign": {"agree": 2, "disagree": 0}, "on_each_pair's_order": {"agree": 1, "disagree": 0}, "mean_difference": 0.035, "mean_absolute_difference_as_percent_of_the_mean_size": 5.0, "mean_absolute_difference_in_changes_between_members_as_percent_of_their_mean_size": 60.0}, "rev-vdW-DF2 against r²SCAN+rVV10": {"on_each_member's_sign": {"agree": 2, "disagree": 0}, "on_each_pair's_order": {"agree": 1, "disagree": 0}, "mean_difference": -0.08, "mean_absolute_difference_as_percent_of_the_mean_size": 17.3, "mean_absolute_difference_in_changes_between_members_as_percent_of_their_mean_size": 480.0}, "RPBE against r²SCAN+rVV10": {"on_each_member's_sign": {"agree": 2, "disagree": 0}, "on_each_pair's_order": {"agree": 1, "disagree": 0}, "mean_difference": 0.005, "mean_absolute_difference_as_percent_of_the_mean_size": 7.9, "mean_absolute_difference_in_changes_between_members_as_percent_of_their_mean_size": 220.0}}}, {"quantity": "the reaction energy, in eV", "methods_and_checks": ["Plane-wave PAW DFT on slabs in the DFT code, with no zero-point terms. A learned potential proposed the structures, r²SCAN+rVV10 converged them, and any other method is a single point on those. This sort of step missed our check against measurements. Against a barrier that we estimated from the measured lifetime of SiH₃ on Si(001) and an assumed prefactor, with zero-point terms added and the lowest of our mechanisms, r²SCAN+rVV10 was 0.34 eV too low (36% of its size). On the same structures the error was 0.34 eV (37%) in HSE06-D3(BJ), 0.53 eV (56%) in rev-vdW-DF2, 0.40 eV (43%) in RPBE. RPBE has no dispersion term, so can put a state that dispersion binds, as it does a large adsorbed molecule, far too high. The methods' agreement is therefore also counted without it."], "members": [{"member": "Ge, at neighbouring atoms of two dimers in one row (Ge–SiH₂Cl and Ge–Cl)", "note": "Its own record lists a doubt.", "r²SCAN+rVV10": -0.14, "HSE06-D3(BJ)": -0.06, "rev-vdW-DF2": 0.04, "RPBE": -0.05}, {"member": "Si, at neighbouring atoms of two dimers in one row (Si–SiH₂Cl and Si–Cl)", "note": "Its own record lists a doubt. In one of its states a bare dimer is flat, and the methods disagree on what that costs.", "r²SCAN+rVV10": -1.03, "HSE06-D3(BJ)": -0.93, "rev-vdW-DF2": -0.75, "RPBE": -0.75}], "agreement": {"margin": 0.03, "all methods but RPBE": {"on_each_member's_sign": {"agree": 1, "disagree": 1}, "on_each_pair's_order": {"agree": 1, "disagree": 0}}, "all methods": {"on_each_member's_sign": {"agree": 1, "disagree": 1}, "on_each_pair's_order": {"agree": 1, "disagree": 0}}, "HSE06-D3(BJ) against r²SCAN+rVV10": {"on_each_member's_sign": {"agree": 2, "disagree": 0}, "on_each_pair's_order": {"agree": 1, "disagree": 0}, "mean_difference": 0.09, "mean_absolute_difference_as_percent_of_the_mean_size": 15.4, "mean_absolute_difference_in_changes_between_members_as_percent_of_their_mean_size": 2.2}, "rev-vdW-DF2 against r²SCAN+rVV10": {"on_each_member's_sign": {"agree": 1, "disagree": 1}, "on_each_pair's_order": {"agree": 1, "disagree": 0}, "mean_difference": 0.23, "mean_absolute_difference_as_percent_of_the_mean_size": 39.3, "mean_absolute_difference_in_changes_between_members_as_percent_of_their_mean_size": 11.2}, "RPBE against r²SCAN+rVV10": {"on_each_member's_sign": {"agree": 2, "disagree": 0}, "on_each_pair's_order": {"agree": 1, "disagree": 0}, "mean_difference": 0.185, "mean_absolute_difference_as_percent_of_the_mean_size": 31.6, "mean_absolute_difference_in_changes_between_members_as_percent_of_their_mean_size": 21.3}}}]}